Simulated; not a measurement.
{"formula": "SnV2O7", "space_group": "Pa-3", "property": "large polarons", "method": {"name": "r²SCAN, by Fröhlich's model and Feynman's solution of it, from the band masses, the Born charges and the vibrations at Γ", "program": "dft", "known_error": "In our tests on six simple semiconductors and halides, the electrons' coupling lay within 20% of the value that follows from measurements in five (listed by Devreese, arXiv:cond-mat/0004497) and was half of it in CuCl (whose measured phonon we took from memory), and holes, edges of d or f bands and compounds of Pb, Bi or Po weren't tested."}, "notes": ["Spin–orbit coupling is left out. Where an edge is made of the levels of Sn, other than s levels, it can change that carrier's mass severalfold, and the other values change with the mass.", "Masses are in electron masses, at the polar phonons' energy from each band edge, and α is the Fröhlich coupling. The model leaves out short-range forces, which can trap a carrier whatever its α.", "The remaining notes are on the crystal's structure and ground state.", "In our tests on thirteen oxides of pentavalent V, the gap in r²SCAN was from 13% narrower than the measured one to 30% wider, and more often wider."], "structure": {"cell": {"a": 8.77}, "sites": [["Sn", "4a", 0, 0, 0], ["V", "8c", 0.3839, 0.3839, 0.3839], ["O", "4b", 0.5, 0.5, 0.5], ["O", "24d", 0.0616, 0.7011, 0.4033]], "relaxed_in": "r²SCAN", "starting_structure": "a calculated one from the Materials Project"}, "values": {"electron_frohlich_coupling": 3.74, "electron_polaron_binding_meV": 258, "electron_polaron_mass_m_e": null, "hole_frohlich_coupling": 5.4, "hole_polaron_binding_meV": 384, "hole_polaron_mass_m_e": null, "mean_longitudinal_polar_phonon_meV": 65}, "ground_state": {"method": "r²SCAN", "program": "dft", "energy_above_hull_meV_per_atom": 0, "magnetic_order": "none"}, "notes_on_the_results": {"notes": ["ε∞ is 3.47 and ε₀ is 8.72, and 1/ε∞ − 1/ε₀, as a mean over directions, is 0.174. The longitudinal polar modes that screen most lie between 26 and 130 meV. One mean stands for them only roughly.", "Electrons, at Γ: the conductivity mass is 2.0, and α uses ⟨√m⟩² = 1.9, over 3 bands. Summed over the polar modes, α is 3.74, and with a mean phonon of 65 meV the length √(ħ/2mω) is 5.5 Å. The polaron is bound by 258 meV, and its mass is 4.7. The bands' mixing, which is left out, would make the polaron heavier. So heavy a carrier, with so short a length, may really be a small polaron, which this model doesn't describe. The band is no ellipsoid, and by a rough estimate its warping could change the polaron's mass by over a fifth. So the polaron's mass counts as no value.", "Holes, at Γ: the conductivity mass is 4.6, and α uses ⟨√m⟩² = 4.0, over 3 bands. Summed over the polar modes, α is 5.40, and with a mean phonon of 65 meV the length √(ħ/2mω) is 3.8 Å. The polaron is bound by 384 meV, and its mass is 22. The bands' mixing, which is left out, would make the polaron heavier. By direction and band, the masses run from about 1.9 to 10 or more, so one mass stands for them only roughly. So heavy a carrier, with so short a length, may really be a small polaron, which this model doesn't describe. The band is no ellipsoid, and by a rough estimate its warping could change the polaron's mass by over a fifth. So the polaron's mass counts as no value.", "Each band within 0.12 eV of an edge is calculated out to 0.4 Å⁻¹ from it, and interpolated smoothly between the calculated directions. The conductivity mass is from the carriers' mean squared speed in those bands, by Boltzmann's weights. Their kT is set to two fifths of the phonons' energy, so that a parabolic band's current would be carried at that energy.", "For the coupling and the range of masses, a band is taken as a parabola in each direction, which understates α and the polaron's mass where it flattens further out. Where it doesn't reach the phonons' energy, the parabola is fitted where it comes nearest to that, and is rough. In the coupling, a split-off band counts by its Boltzmann factor at 300 K, or is left out if it's over 0.04 eV away and flat in some direction. A polaron's mass is the conductivity mass times the factor that Feynman's whole solution gives for the ellipsoid that best fits its band."]}, "run_times": {"this_property": ["r²SCAN DFPT Γ-point phonons, permittivity and Born charges with their ground state (40 atoms, 3×3×3 k-mesh, further k-points of its own for the field's response): 8.6 min on 4 vCPUs (Intel Xeon 6975P-C).", "r²SCAN single point with band energies (40 atoms, 3×3×3 k-mesh, bands at 56 k-points): 39 s on 16 vCPUs (AMD EPYC).", "Together these used 45 vCPU-minutes."]}}